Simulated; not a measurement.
{"property": "XPS core-level shifts at a defect", "host": "zinc-blende ZnSe", "formula": "ZnSe", "space_group": "F-43m", "defect": "N on a site of Se next to an interstitial H", "symbol": "N_Se–H_i(0)", "charge": 0, "series": ["Core-level shifts of N in zinc-blende ZnSe", "Core-level shifts of the host's atoms around a guest on a site of Se next to an interstitial H in zinc-blende ZnSe"], "method": "Every value is calculated by DFT, and not measured, in the plane-wave PAW program VASP 6.6.1. The cell has 216 sites, on a lattice from r²SCAN in our DFT code, with one mean-value k-point, a cutoff of 410 eV, a finer grid for the density than usual and the PAW files H, N, Se_GW and Zn. The start is the lowest state of this charge in an earlier search of many sites, shapes and spins, in r²SCAN and HSE06. Its relaxation is in the meta-GGA r²SCAN, as a closed shell. That state's bonds, charges and core levels are used to choose at most three atoms, within 5.5 Å of the defect. On that structure, r²SCAN, the screened hybrid HSE06 and the GGA PBEsol give each one's binding energy as the difference of two total energies (ΔSCF), without and with a whole core hole. Its electron leaves the cell, the valence electrons relax, and the atoms and the other core electrons are held. The hole has no spin, and there is no spin–orbit coupling. Such an energy holds a constant of the PAW file, so only its shift is given, from a reference in the same supercell. Our own code aligns each cell with the perfect one by its far atoms' core levels, and takes out the potential of a charged defect's images, as Kumagai and Oba's point charges (Phys. Rev. B 89, 195205) in the crystal's calculated static permittivity. Bader charges are from critic2, with the smooth valence density summed in the whole density's basins, so they can differ from all-electron ones. The warm-ups start from neutral atoms' density, which in a charged cell draws a harmless warning from VASP's mixer (BRMIX).", "definitions": "A positive shift is to a higher binding energy. It's that between two peaks of one sample, with one Fermi level, in the limit of few defects. A defect that moves the Fermi level also moves all the peaks together, which isn't counted. A charged defect's own potential is counted, with no screening by free carriers or by a nearby defect of the other sign. The initial-state part is from the Kohn–Sham core level in the ground state, and the screening part is the rest, which is negative where the electrons screen the hole better than at the reference. The final state is the one that an SCF with a closed shell reached, and there are no satellites, widths or intensities. Few atoms lie beside a dilute defect, so a shift doesn't show that its peak could be seen. A small v is a vacancy.", "lab_check": "This method missed its lab check, whose mark was a mean miss of 25%. On 36 shifts of a host's atom with one or two known bonds changed, r²SCAN's mean miss was 0.63 eV, or 56% of the measured shifts' mean size (59% in HSE06 and 52% in PBEsol). Of the 34 that were measured at 0.3 eV or more, it gave 33 the right sign and 1 almost no shift, but it gave the smaller shift of Si–H in silicon the wrong sign. All are lines of O, C, Si, Ge or As, so no metal's line was checked, and none was measured at a lone defect in a bulk crystal. They are of the same bond at a surface, at an interface or in a film, where its strain, screening and charge differ. Our shift was too large in 13 of the 14 where our defect was charged (mostly O–H), and too small in 15 of the 22 where it was neutral. On 6 shifts between two forms of a guest, mostly in heavily doped or implanted samples, r²SCAN's mean miss was 2.55 eV (89%), with every sign right. Most of that miss is from two shifts in SiO₂ between forms of opposite charge, which it made about 2.5 times too large.", "known_error": "In our tests in r²SCAN, a cell about twice as large moved 35 shifts at 16 charged defects by a mean 0.02 eV (1.5% of their mean size) and at most 0.08, and 12 shifts at 6 neutral ones by a mean 0.04 eV (6%) and at most 0.15, at a deep defect in silicon. A cutoff of 600 eV with harder PAW files for the light elements moved 20 shifts by a mean 0.01 eV (0.7%). Like atoms' core levels in the perfect cells differ by up to 0.04 eV, and mostly by under 0.01, so a shift of under 0.1 eV means little. Searching 61 defects again, with three times the random moves, found a lower state at 7 of their 183 stable charges (4%).", "notes": ["H has no core level."], "lines": [{"line": "N 1s", "atom": "N2", "which": "the defect's own N", "neighbours_in_r²SCAN": "1 H at 1.03 Å and 3 Zn at 1.98 to 1.99 Å", "Bader_charge_in_r²SCAN_e": -1.36, "against": "the line of N_Se(-1) in the same crystal", "shift_eV": {"r²SCAN": 1.12, "HSE06": 1.15, "PBEsol": 0.94}, "agreement_between_methods": "The three methods agree on the sign. They span 0.21 eV, or 20% of their mean size.", "parts_in_r²SCAN_eV": {"initial_state": 0.53, "screening": 0.59}, "alignment_and_images_included_in_r²SCAN_eV": 0.25, "reference_sites_in_r²SCAN": [{"neighbours": "4 Zn at 1.96 Å", "Bader_charge_e": -1.44}]}, {"line": "Zn 2p", "atom": "Zn4", "which": "the Zn whose bonds the defect changes most, or one of several such, which is on or near a site of its own, 2.0 Å from the nearest part of the defect", "neighbours_in_r²SCAN": "1 N at 1.99 Å and 3 Se at 2.48 to 2.54 Å", "Bader_charge_in_r²SCAN_e": 0.92, "against": "the line of Zn in the perfect crystal", "shift_eV": {"r²SCAN": -0.28, "HSE06": -0.28, "PBEsol": -0.26}, "agreement_between_methods": "The three methods agree on the sign. They span 0.02 eV, or 7% of their mean size.", "parts_in_r²SCAN_eV": {"initial_state": -0.41, "screening": 0.13}, "alignment_and_images_included_in_r²SCAN_eV": -0.02, "reference_sites_in_r²SCAN": [{"neighbours": "4 Se at 2.45 Å", "Bader_charge_e": 0.81}]}, {"line": "Se 3d", "atom": "Se7", "which": "of the Se at and around the defect, the one with the largest initial-state shift, which is on or near a site of its own, 3.5 Å from the nearest part of the defect", "neighbours_in_r²SCAN": "4 Zn at 2.37 to 2.49 Å", "Bader_charge_in_r²SCAN_e": -0.8, "against": "the line of Se in the perfect crystal", "shift_eV": {"r²SCAN": 0.22, "HSE06": 0.23, "PBEsol": 0.2}, "agreement_between_methods": "The three methods agree on the sign. They span 0.03 eV, or 14% of their mean size.", "parts_in_r²SCAN_eV": {"initial_state": 0.23, "screening": -0.01}, "alignment_and_images_included_in_r²SCAN_eV": -0.02, "reference_sites_in_r²SCAN": [{"neighbours": "4 Zn at 2.45 Å", "Bader_charge_e": -0.81}]}], "structure_in_r²SCAN": {"shape": "One H lies between the sites, with 1 N at 1.03 Å and 4 Zn at 2.45 Å. One N lies 0.34 Å from a 4-fold site of Se, with 1 H at 1.03 Å and 3 Zn at 1.98 to 1.99 Å. Those two atoms are 1.03 Å apart.", "largest_force_eV_per_Å": 0.03, "triplet_above_the_closed_shell_at_this_structure_and_k_point_eV": 2.39, "nearest_and_most_shifted_atoms": {"columns": "atom, x, y and z (Å from the defect's middle), Bader charge (e), and initial-state shift (eV; N 1s, Se 3d and Zn 2p) from its own site in the perfect crystal, or for one of the defect's own atoms from its reference", "rows": ["H1 -0.296 -0.297 -0.297 +0.33 –", "N2 0.297 0.297 0.297 -1.36 +0.53", "Zn3 1.361 1.362 -0.996 +0.92 -0.41", "Zn4 -0.998 1.359 1.363 +0.92 -0.41", "Zn5 1.359 -0.998 1.363 +0.92 -0.41", "Zn6 -1.712 -1.712 -1.714 +0.76 +0.68", "Se7 0.122 -2.773 -2.773 -0.80 +0.23", "Se8 -2.773 -2.772 0.123 -0.80 +0.22", "Se9 -2.774 0.123 -2.773 -0.80 +0.23", "Se10 2.923 0.118 2.923 -0.82 -0.12", "Se11 0.118 2.923 2.923 -0.82 -0.12", "Se12 2.924 2.924 0.118 -0.82 -0.12", "Se13 2.852 -2.642 0.130 -0.82 -0.07", "Se14 2.852 0.130 -2.642 -0.82 -0.07", "Se15 0.129 2.853 -2.642 -0.82 -0.07", "Se16 0.129 -2.642 2.853 -0.82 -0.08"]}, "references": {"N_Se(-1)": "One N lies on a 4-fold site of Se, with 4 Zn at 1.96 Å."}, "primitive_cell_Å": ["2.8333 -2.8333 0.0000", "-2.8333 0.0000 -2.8333", "2.8333 2.8333 0.0000"], "supercell_matrix": [[-3, 0, 3], [-3, 0, -3], [-3, -6, -3]], "nearest_image_Å": 17}, "run_times": ["r²SCAN relaxation in VASP, with core levels and a triplet's single point, 2 runs (216 to 217 atoms): 2,146 to 3,584 s each on 16 vCPUs (AMD EPYC).", "r²SCAN relaxation of the perfect cell in VASP, with core levels (216 atoms): 1,062 s on 16 vCPUs (Intel Xeon).", "r²SCAN single point in VASP, and its Bader charges in critic2, 3 runs (216 to 217 atoms): 980 to 1,514 s each on 16 vCPUs (AMD EPYC, Intel Xeon).", "r²SCAN single points without a core hole and with each, in VASP, from a semilocal warm-up, 4 runs (216 to 217 atoms): 1,565 to 4,478 s each on 16 vCPUs (AMD EPYC, Intel Xeon).", "HSE06 single point without a core hole, in VASP, from a semilocal warm-up, 3 runs (216 to 217 atoms): 6,850 to 9,013 s each on 16 vCPUs (AMD EPYC, Intel Xeon).", "HSE06 single point with a core hole, in VASP, from a semilocal warm-up, 6 runs (216 to 217 atoms): 5,053 to 8,806 s each on 16 vCPUs (AMD EPYC, Intel Xeon).", "PBEsol single points without a core hole and with each, in VASP, from a semilocal warm-up, 4 runs (216 to 217 atoms): 1,057 to 3,513 s each on 16 vCPUs (AMD EPYC, Intel Xeon).", "PBEsol single point without a core hole, in VASP, from a semilocal warm-up (216 atoms): 581 s on 16 vCPUs (Intel Xeon)."]}